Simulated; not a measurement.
{"formula": "AgNiPdO4", "space_group": "Imma", "property": "band gap", "method": {"name": "HSE06, without phonons or spin–orbit coupling", "program": "dft", "known_error": "In our tests on 44 magnetic insulators of 3d metals, HSE06 missed the measured gap, mostly an edge of absorption, by 0.7 eV on average, and was usually too wide."}, "notes": ["The least direct gap is taken within one spin.", "HSE06's band edges were sought on its k-mesh, at points where the ground state's bands lie at or near their edges, and where its own levels pointed to a narrower gap. So a place that symmetry doesn't fix is usually taken from those bands, and is only rough.", "HSE06 can hold up moments and open a false gap in a compound that is really a metal, as many with one d electron or a mixed valence are.", "Coordinates of k are in the reciprocal axes of the conventional cell.", "The remaining notes are on the crystal's structure and ground state.", "r²SCAN+U can choose the wrong magnetic order, or give one to a crystal that really has none."], "caution": "The crystal's structure or ground state is in some doubt; see the notes after the results.", "values": {"band_gap_eV": 0.6, "gap_type": "indirect", "valence_top_at": "near k = (0.23, 0, 0)", "conduction_bottom_at": "near k = (0.41, 0.5, 0.5)", "least_direct_gap_eV": 0.9, "least_direct_gap_at": "near k = (0.37, 0.5, 0.5)", "sizes_of_the_largest_moments_within_atomic_spheres_μB": {"Ni": 1.16, "O": 0.11}}, "structure": {"cell": {"a": 5.882, "b": 6.222, "c": 8.915}, "sites": [["Ag", "4e", 0, 0.25, 0.6503], ["Ni", "4c", 0.25, 0.25, 0.25], ["Pd", "4a", 0, 0, 0], ["O", "8h", 0, 0.0466, 0.2238], ["O", "8i", 0.2193, 0.25, 0.0127]], "relaxed_in": "r²SCAN+U (U = 2.4 eV on Ni)", "starting_structure": "a calculated one from the Alexandria database"}, "ground_state": {"method": "r²SCAN+U", "program": "dft", "energy_above_hull_meV_per_atom": 34, "band_gap_eV": 0.0, "magnetic_order": "ferromagnetic"}, "notes_on_the_results": {"notes": ["Both edges belong to the majority spin.", "The structure was relaxed as a metal's, since r²SCAN+U leaves it no gap.", "The remaining notes are on the crystal's structure and ground state.", "The crystal comes out as a metal with its U, which suits insulators: a U favours moments, and an order of charges or orbitals that would open a gap can be missed."]}, "run_times": {"this_property": ["HSE06 single point with band energies, 4 runs (14 atoms, 5×5×5 k-mesh, spin-polarised): from 78 s (bands at 10 k-points) to 1.7 min (bands at 15 k-points) on 16 vCPUs (AMD EPYC), summing to 5.9 min.", "PBEsol+U single point, 2 runs (14 atoms, 16 k-points, spin-polarised): 7 to 8 s each on 4 vCPUs (AMD EPYC).", "PBEsol+U search for the lowest filling of the orbitals (14 atoms, 16 k-points, spin-polarised, light settings): 8 s on 4 vCPUs (AMD EPYC).", "Together these used 96 vCPU-minutes."]}}